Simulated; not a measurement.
{"formula": "GaN", "space_group": "F-43m", "property": "relaxed structure and ground state", "method": {"name": "RPBE", "program": "dft", "in_general": "The crystal is relaxed with density functional theory in a plane-wave PAW code, using RPBE, a GGA functional, with spin. DFT starts from a learned potential's guess (PET-MAD or PET-OMat) where that lies near the starting structure, and from the starting structure too where the guess goes far. A few collinear magnetic orders are tried wherever a moment survives, and the relaxation keeps the starting symmetry unless such an order lowers it. All this is at 0 K, for perfectly ordered crystals, without zero-point energy, spin–orbit coupling, a Hubbard U or long-range dispersion forces."}, "structure": {"cell": {"a": 4.584}, "sites": [["Ga", "4a", 0, 0, 0], ["N", "4c", 0.25, 0.25, 0.25]], "relaxed_in": "RPBE", "starting_structure": "a calculated one from the Open Quantum Materials Database", "before_relaxation": {"space_group": "F-43m", "cell": {"a": 4.516}, "sites": [["Ga", "4a", 0, 0, 0], ["N", "4c", 0.25, 0.25, 0.25]]}}, "values": {"volume_Å3_per_atom": 12.04, "density_g_per_cm3": 5.77, "formation_energy_eV_per_atom": -0.295, "band_gap_eV": 1.44, "least_direct_gap_eV": 1.44, "magnetic_order": "none"}, "notes_on_the_results": {"notes": ["Relaxed GaN: space group F-43m, 2 atoms in the primitive cell, 12.04 Å³ per atom, 5.77 g/cm³", "Neighbours: Ga has 4 N at 1.98 Å [GaN₄ tetrahedron]. N has 4 Ga at 1.98 Å. The shortest Ga–Ga distance is 3.24 Å.", "Formation energy: −0.295 eV per atom, from α-Ga (space group Cmce) and N₂ molecules.", "Magnetism: no moments survive from a start with parallel spins.", "Band gap (RPBE): 1.44 eV, direct, at Γ."]}, "run_times": {"this_calculation": ["RPBE single point, 2 runs (2 atoms): 1 s (12×12×12 k-mesh) and 2 s (7×7×7 k-mesh, spin-polarised) on 4 vCPUs (AMD EPYC).", "RPBE relaxation (2 atoms, 7×7×7 k-mesh, 7 steps): 3 s on 4 vCPUs (AMD EPYC).", "RPBE single point with band energies, 2 runs (2 atoms, 7×7×7 k-mesh): 1 s (bands at 2 k-points) and 2 s (bands at 96 k-points) on 4 vCPUs (AMD EPYC).", "Together these used 36 vCPU-seconds."]}}